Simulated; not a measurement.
{"what": "Decomposition of HfI4 in the gas", "formula": "HfI4", "about": "The first step by which one uncharged molecule falls into two, in the gas, which competes with atomic layer deposition. Routes of several steps, chains of radicals, reactions between molecules and those on surfaces weren't searched, and any of them can be far faster. The molecule is a precursor, a co-reactant or a possible by-product of a cycle that deposits a conductor, and may never have been made. Formulas show which atoms are joined, and no multiple bonds.", "method": {"program": "The DFT code, in Gaussian basis sets, with all electrons and scalar relativity (X2C), but for the values that are marked as in plane waves.", "search": "The learned potential OrbMol-v2 searched each species' shapes, conformers and spins. It also ranked the breaking of every bond outside a ring, and the usual eliminations, in which an atom or group moves through a ring of up to six to another that then leaves. It sought the saddles of up to six with low products. DFT followed the loss of each ligand from a metal, and what the potential found likeliest of the rest. Retro-ene steps, those that break two bonds of a ring, and most within one alkyl group weren't searched.", "structures": "The lowest few forms of each low spin, and the saddles, were relaxed in PBE0-D3(BJ), which also gave the harmonic vibrations. That used x2c-TZVPPall on C and H, and the energies' basis on other atoms.", "energies": "Single points on those structures, each with a search for lower electronic states, in x2c-TZVPPall (quadruple zeta from K on) with added diffuse functions, and with no counterpoise correction. Open shells are unrestricted, and so is a singlet where that lowers it. Each species has the spin that is lowest in ωB97M-V, which is the main method, and a saddle has the molecule's. ωB97M(2) is a double hybrid, which can fail badly for a partly filled d shell.", "CCSD(T)": "On restricted Hartree–Fock orbitals, in x2c-TZVPPall, plus MP2's change on going to x2c-QZVPPall with added diffuse functions. Hf to Hg instead have cc-pwCVTZ-PP and cc-pwCVQZ-PP, with core potentials. The valence is correlated, with any shells just under it. It isn't extrapolated to a complete basis.", "plane_waves": "Four functionals that are used on metals' surfaces are shown for comparison, and enter no rate. They are PAW single points on the same structures and spins, with 10 Å or more between periodic images, and cutoffs centred on 510 or 570 eV. RPBE has no dispersion, and optB88-vdW is close kin to rev-vdW-DF2, so their agreement shows little.", "thermal_terms": "An ideal gas of rigid rotors with unscaled harmonic vibrations, in one conformer. The entropy of modes under about 100 cm⁻¹ is damped by Grimme's formula. All the methods share these terms, and the spin–orbit shift.", "charges_and_bond_orders": "Intrinsic charges come from the DFT code's own form of intrinsic atomic orbitals, and bond orders are Wiberg–Mayer indices in similar orbitals.", "rates": "A channel with a saddle has transition-state theory's rate, with no tunnelling. One without is a rough ceiling, as no path was calculated: the equilibrium constant, times the rate at which its products would rejoin at every collision of hard spheres 5 Å across. That ceiling and kT/h cap every channel. A barrier to rejoining, a change of spin or the need to line up can make the real rate lower by powers of ten. Each is then slowed to 100 Pa of N2 by Lindemann and Hinshelwood's formula, with strong collisions and harmonic states. They're forward rates alone, and an error of 10 kJ/mol changes one 8-fold at 300 °C. The shared entropies' error can be tenfold too, and isn't in the spread."}, "check_against_measurements": "On 30 measured transition metals' bond enthalpies (nearly all to F, Cl or methyl, and none of them to Zr or Hf), ωB97M-V is off by a mean of 18 kJ/mol (4.8%), and passes the marks that were set beforehand. On 19 measured enthalpies of splitting dimers (halides of Li, Na, K, Al, Ga, In, Sn and Fe, and Al2Me6), ωB97M-V is off by a mean of 5 kJ/mol (3.1%), and passes the marks that were set beforehand. Its cases on iron's chlorides hadn't all given a value. Those had too few cases like this molecule's fastest channel to check it. Against 5 measured rates of silanes' and aluminium alkyls' eliminations at high pressure, the rates were off by a mean factor of 18.1 in ωB97M-V, 19.8 in PBE0-D3(BJ) and 86.0 in r²SCAN-D4. As free-energy barriers, in ωB97M-V, 8 differences between them of over 0.2 eV (0.68 on average) were 29% off, and 100% had the right sign. So ωB97M-V missed our pass mark (tenfold, with differences under 50% off and 85% right in sign). No transition metal's rate was checked, nor the slowing at low pressure.", "searched": {"starts_of_the_molecule": 20, "channels_ranked_by_the_learned_potential": 2, "saddles_sought": 0, "saddles_that_it_found": 0}, "channels": [{"reaction": "HfI4 → HfI3 + I", "how": "a ligand leaves the metal", "products_less_the_molecule": {"enthalpy_at_298_K_kJ_per_mol": {"ωB97M-V": 336.5, "PBE0-D3(BJ)": 352.7, "r²SCAN-D4": 349.9, "ωB97M(2)": 360.2, "CCSD(T)": 358.4}, "agreement": "They agree on its sign, and span 24 kJ/mol, or 7% of ωB97M-V's.", "the_same_in_plane_waves": {"rev-vdW-DF2": 354.8, "r²SCAN+rVV10": 353.2, "optB88-vdW": 353.9, "RPBE": 320.0}, "spin–orbit_shift_within_those_kJ_per_mol (self-consistent two-component PBE0's)": -32.0, "PBE0-D3(BJ)_entropy_at_298_K_and_1_bar_J_per_mol_K": 150}, "ceiling_on_the_forward_rate_at_300_°C": {"log10_per_s_in_100_Pa_of_N2": {"ωB97M-V": -14.1, "PBE0-D3(BJ)": -15.4, "r²SCAN-D4": -15.2, "ωB97M(2)": -16.1, "CCSD(T)": -15.9}, "in_ωB97M-V": {"at_high_pressure": {"log10_per_s": -13.1, "Arrhenius_energy_kJ_per_mol": 337, "log10_of_the_prefactor_per_s": 17.7}, "log10_of_the_share_of_10_Pa_of_this_reactant_that_this_step_alone_would_split_at_equilibrium": -9.3}}}], "oligomers": {"Hf2I8 → 2 HfI4": {"enthalpy_at_298_K_kJ_per_mol": {"ωB97M-V": 28.4, "PBE0-D3(BJ)": 34.1, "r²SCAN-D4": 6.4, "ωB97M(2)": 32.9}, "agreement": "They agree on its sign, and span 28 kJ/mol, or 98% of ωB97M-V's.", "the_same_in_plane_waves": {"rev-vdW-DF2": 9.9, "r²SCAN+rVV10": 17.9, "optB88-vdW": 14.7, "RPBE": -44.9}, "spin–orbit_shift_within_those_kJ_per_mol (self-consistent two-component PBE0's)": -0.3, "PBE0-D3(BJ)_entropy_at_298_K_and_1_bar_J_per_mol_K": 166}, "log10_of_the_share_of_formula_units_that_are_single_in_10_Pa": {"100 °C": {"ωB97M-V": 0.0, "PBE0-D3(BJ)": 0.0, "r²SCAN-D4": 0.0, "ωB97M(2)": 0.0}, "200 °C": {"ωB97M-V": 0.0, "PBE0-D3(BJ)": 0.0, "r²SCAN-D4": 0.0, "ωB97M(2)": 0.0}, "300 °C": {"ωB97M-V": 0.0, "PBE0-D3(BJ)": 0.0, "r²SCAN-D4": 0.0, "ωB97M(2)": 0.0}, "400 °C": {"ωB97M-V": 0.0, "PBE0-D3(BJ)": 0.0, "r²SCAN-D4": 0.0, "ωB97M(2)": 0.0}}}, "these_channels_together": {"conditions": "10 Pa of the vapour in 100 Pa of N2. In ωB97M-V at 300 °C the fastest is HfI4 → HfI3 + I, which has only a ceiling. Each channel is weighted by the share of the formula units that are in its reactant.", "fastest_of_them_at_300_°C": "the same in every method", "log10_of_the_ceiling_on_the_forward_rate_per_s": {"100 °C": {"ωB97M-V": -29.7, "PBE0-D3(BJ)": -32.0, "r²SCAN-D4": -31.6, "ωB97M(2)": -33.0, "CCSD(T)": -32.7}, "200 °C": {"ωB97M-V": -20.1, "PBE0-D3(BJ)": -21.8, "r²SCAN-D4": -21.5, "ωB97M(2)": -22.6, "CCSD(T)": -22.4}, "300 °C": {"ωB97M-V": -14.1, "PBE0-D3(BJ)": -15.4, "r²SCAN-D4": -15.2, "ωB97M(2)": -16.1, "CCSD(T)": -15.9}, "400 °C": {"ωB97M-V": -10.0, "PBE0-D3(BJ)": -11.1, "r²SCAN-D4": -11.0, "ωB97M(2)": -11.7, "CCSD(T)": -11.5}}, "spread_across_methods_in_powers_of_ten": {"100 °C": 3.3, "200 °C": 2.5, "300 °C": 2.0, "400 °C": 1.6}, "°C_at_which_the_ceiling_on_the_forward_rate_reaches_0.01_per_s": {"ωB97M-V": 785, "PBE0-D3(BJ)": "over 800", "r²SCAN-D4": "over 800", "ωB97M(2)": "over 800", "CCSD(T)": "over 800"}, "°C_at_which_HfI4 → HfI3 + I_alone_would_split_1%_of_10_Pa_of_its_reactant_at_equilibrium": {"ωB97M-V": "over 800", "PBE0-D3(BJ)": "over 800", "r²SCAN-D4": "over 800", "ωB97M(2)": "over 800", "CCSD(T)": "over 800"}}, "species": [{"species": "HfI4", "spin_in_ωB97M-V": "singlet", "in_PBE0-D3(BJ)": {"ligands": [{"ligand": "I", "count": 4, "distances_Å": {"Hf–I": [2.661]}, "summed_bond_order": 1.19, "intrinsic_charge_e": -0.2}], "centre's_charge_e": {"intrinsic": 0.8, "Bader": 2.05}, "dipole_moment_D": 0.0, "highest_filled_level_eV": -7.9, "orbital_gap_eV": 5.34, "zero_point_energy_kJ_per_mol": 6.4, "entropy_at_298_K_J_per_mol_K": 426, "atoms_Å": "Hf 0.000 0.000 0.000; I 2.484 0.834 0.469; I -0.471 -2.208 1.410; I -1.728 1.895 0.713; I -0.276 -0.529 -2.594"}}, {"species": "Hf2I8", "spin_in_ωB97M-V": "singlet", "in_PBE0-D3(BJ)": {"ligands": [{"ligand": "I", "count": 4, "distances_Å": {"Hf–I": [2.692]}, "summed_bond_order": 1.12, "intrinsic_charge_e": -0.21}, {"ligand": "I", "count": 2, "distances_Å": {"Hf–I": [2.65]}, "summed_bond_order": 1.27, "intrinsic_charge_e": -0.15}, {"ligand": "I, bridging", "count": 2, "distances_Å": {"Hf–I": [2.919, 2.922]}, "summed_bond_order": 1.18, "intrinsic_charge_e": -0.17}], "distances_from_the_first_centre_to_the_others_Å": [4.396], "first_centre's_charge_e": {"intrinsic": 0.75, "Bader": 2.07}, "atoms_Å": "Hf 0.000 0.000 0.000; I -0.059 0.045 -2.691; I 1.340 -2.182 0.682; I -2.737 -0.999 -0.186; I 1.692 2.065 0.357; Hf -3.277 -1.189 2.679; I -3.954 -0.011 5.005; I -1.939 -3.382 3.331; I -1.175 0.829 2.540; I -5.742 -1.981 1.945"}}, {"species": "HfI3", "spin_in_ωB97M-V": "doublet", "spins_relaxed_in_DFT": ["doublet"], "in_PBE0-D3(BJ)": {"ligands": [{"ligand": "I", "count": 3, "distances_Å": {"Hf–I": [2.665]}, "summed_bond_order": 1.15, "intrinsic_charge_e": -0.24}], "centre's_charge_e": {"intrinsic": 0.73, "Bader": 1.67}, "atoms_Å": "Hf 0.000 0.000 0.000; I 0.845 1.125 2.264; I -2.537 0.288 -0.764; I 1.691 -1.418 -1.494"}}, {"species": "I", "spin_in_ωB97M-V": "doublet"}], "relaxed_again_in_plane_waves": {"method": "From the same search, relaxed in rev-vdW-DF2 with the spin held, and with vibrations by finite differences. Its entropy is harmonic, at 1 bar, with softer modes raised to 50 cm⁻¹.", "species": [{"species": "HfI4", "in_rev-vdW-DF2": {"spin": "singlet", "entropy_at_298_K_J_per_mol_K": 452, "wavenumbers_cm⁻¹_(imaginary_as_negative)": "44 44 52 52 52 160 211 211 211"}}, {"species": "Hf2I8", "in_rev-vdW-DF2": {"spin": "singlet", "entropy_at_298_K_J_per_mol_K": 751, "wavenumbers_cm⁻¹_(imaginary_as_negative)": "9 10 12 16 16 17 44 45 45 46 49 51 52 52 52 53 160 160 208 209 210 212 212 212"}}]}, "run_times": ["search over shapes, conformers and spins, with the learned potential OrbMol-v2, 3 runs (4 to 10 atoms): 22 to 70 s each on 4 vCPUs (AMD EPYC, Intel Xeon).", "rev-vdW-DF2 relaxations and vibrations in plane waves, in the DFT code (5 atoms): 1,364 s on 8 vCPUs (Intel Xeon).", "single points in four functionals in plane waves, in the DFT code, 4 runs (1 to 5 atoms): 84 to 404 s each on 8 vCPUs (AMD EPYC, Intel Xeon).", "rev-vdW-DF2 relaxations and vibrations in plane waves, in the DFT code (10 atoms): 5,360 s on 16 vCPUs (Intel Xeon).", "single points in four functionals in plane waves, in the DFT code, 2 runs (10 atoms): 271 to 327 s each on 16 vCPUs (Intel Xeon).", "PBE0-D3(BJ) relaxations and vibrations, in the DFT code, 2 runs (4 to 5 atoms): 1,905 to 5,302 s each on 8 vCPUs (Intel Xeon).", "single points in four functionals, with PBE0's charges and bond orders, in the DFT code, 2 runs (4 to 5 atoms): 599 to 914 s each on 8 vCPUs (Intel Xeon).", "survey of the ways to fall apart, with the learned potential OrbMol-v2 (5 atoms): 30 s on 4 vCPUs (AMD EPYC).", "PBE0 single points without and with spin–orbit coupling, in the DFT code (5 atoms): 10 s on 8 vCPUs (AMD EPYC).", "CCSD(T) in a triple-zeta basis, and MP2 in a quadruple-zeta one, in the DFT code, 2 runs (4 to 5 atoms): 206 to 1,724 s each on 16 vCPUs (Intel Xeon).", "PBE0-D3(BJ) relaxations and vibrations, in the DFT code (10 atoms): 4,103 s on 16 vCPUs (AMD EPYC).", "single points in four functionals, with PBE0's charges and bond orders, in the DFT code (10 atoms): 1,279 s on 16 vCPUs (Intel Xeon).", "PBE0 single points without and with spin–orbit coupling, in the DFT code (10 atoms): 61 s on 16 vCPUs (Intel Xeon).", "CCSD(T), not tried on CPUs once it had given no value on a GPU: 4 s on 4 vCPUs (Intel Xeon).", "PBE0 single points without and with spin–orbit coupling, in the DFT code, 2 runs (1 to 4 atoms): 5 to 176 s each on 4 vCPUs (AMD EPYC, Intel Xeon).", "PBE0-D3(BJ) relaxations and vibrations, in the DFT code (1 atoms): 8 s on 4 vCPUs (AMD EPYC).", "single points in four functionals, with PBE0's charges and bond orders, in the DFT code (1 atoms): 8 s on 4 vCPUs (AMD EPYC).", "CCSD(T) in a triple-zeta basis, and MP2 in a quadruple-zeta one, in the DFT code (1 atoms): 5 s on 4 vCPUs (AMD EPYC)."]}